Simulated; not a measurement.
{"step": "N–H → bare N + H in a nearby bond", "site": "a dangling bond on N, backed by two Si", "place": "1.6 Å into the amorphous Si₃N₄ from interface 2, Si(001) under Si₃N₄", "stack": "Si₃N₄ on Si(001)", "series": ["H that leaves one passivated site, to end in a nearby bond (at H146, a dangling bond on N, backed by two Si) in a stack of Si₃N₄ on Si(001), by the charge", "the step X–H → bare X + H in a nearby bond (X is the site's own atom), at the dangling bonds in a stack of Si₃N₄ on Si(001)"], "model": "The clean cell has 253 atoms and is 11.5 × 11.5 Å in the plane. It repeats 19 Å of Si and 10 Å of amorphous Si₃N₄, with no vacuum. In the plane the Si has r²SCAN's lattice constant (a = 5.444 Å). The film is one small network of about 2.9 g/cm³, which stands in for the glass. 12% of its atoms are H, which its band edges and permittivity leave out. The channel's atoms with one, two and three bonds to N number 1, 6 and 2 at interface 1, and 2, 5 and 3 at interface 2. The cell has one twofold N atom and one fourfold N atom. The cell is one of 48 networks that were annealed by switching bonds under a model of springs, with 18 H atoms on chosen sorts of site. The learned potential PET-MAD relaxed the lowest, and r²SCAN chose among eight for a low energy, a clean gap, a small field in the channel and a usual density. The cell was aged until 47 anneals and pushes with PET-MAD proposed nothing that r²SCAN put 0.01 eV lower. r²SCAN then relaxed its atoms and its period. A real interface has many local structures, and this is only one.", "method": "Plane-wave PAW DFT in our DFT code, with waves that fade out about a cutoff of 510 eV and end at 561, the one k-point (¼, ¼, ¼) and 0.01 eV of Gaussian smearing. A model of springs sketched routes for this step, with its possible partners and the sides from which they meet. A learned potential followed those, and proposed 2 routes. The meta-GGA r²SCAN took a single point at each one's top, and relaxed the ends of each, with all atoms free in a fixed lattice. It ran a climbing-image nudged elastic band of five inner images on 2 of them, and the one with about the lowest top is given, with a preference for the named bonds and for low ends. The screened hybrid HSE06 then relaxed that route's ends and band again. The values in the double range-separated hybrid HISS are single points on HSE06's structures. The values in the GGA RPBE are single points on r²SCAN's structures. The periodic images of each stage's fitted dipole are removed by this study's own model of layered dielectrics. Every functional's start, top and end were solved with a search for lower electronic states. This is one step at one site of one model, and another mechanism can be lower. The energies have no vibrations, tunnelling or temperature.", "known_errors": "Against 10 measured activation energies of H₂'s reaction with dangling bonds and of the H's loss, with zero-point terms, HSE06 was 0.35 eV off on average (16% of their size). That missed our marks, but beat predicting no change between like cases. The others' mean misses were: HISS 0.36 eV (17%), r²SCAN 0.39 eV (18%). At the Si and Ge of a channel, its barriers counted from H₂ in the gas were on average 0.33 eV too low (21%), and its energies to free an H atom 0.48 eV too high (18%). Some of the measured barriers count from H₂ dissolved in the oxide, which could move that first error by 0.1 eV (6%) either way. Those are all in Si, SiGe, SiC or SiO₂, and no other material's, passivant's or step's energy was checked. In 162 cases drawn at random, a wider search from another seed found a top over 0.1 eV lower in r²SCAN for 11, by up to 1.05 eV (65% of its barrier). In 124 cases, VASP's r²SCAN barrier on the same structures differed by 0.01 eV on average (0.9%).", "notes": ["In HSE06 N145 doesn't end bare, but bonded to Si157 too."], "conventions": "The reaction energy is the end's less the start's. Each is this route's own local minimum, with the reactants or the products side by side, and their lowest form can lie well under it. Atoms keep their numbers in the clean stack, but for added ones and the site's own H, which follow those, and z runs across the layers. Each near atom is given in one periodic image, so a bond may cross the cell's edge. An IAO charge is an atom's charge in our DFT code's intrinsic atomic orbitals.", "bonds_in_HSE06": {"broken": ["Si3–Si157", "N145–H254", "Si157–N214"], "formed": ["Si3–H254", "N145–Si157", "Si157–H254"]}, "barrier_eV": {"HSE06": 3.16, "HISS": 3.52, "r²SCAN": 2.99, "RPBE": 2.78}, "reverse_barrier_eV": {"HSE06": 1.02, "HISS": 1.24, "r²SCAN": 0.94, "RPBE": 0.79}, "reaction_energy_eV": {"HSE06": 2.14, "HISS": 2.27, "r²SCAN": 2.06, "RPBE": 1.99}, "agreement_of_the_functionals": {"spread_of_the_barrier": "0.74 eV, or 23% of HSE06's barrier", "all_give_the_reaction_energy_one_sign": true}, "paths": {"HSE06": {"distance_along_it_angstrom": [0.0, 0.71, 1.6, 2.35, 3.1, 3.83, 4.59], "uncorrected_energy_eV": [0.0, 0.15, 1.14, 3.16, 2.46, 2.24, 2.15], "lengths_angstrom": {"Si3–Si157": [2.32, 2.32, 2.36, 2.5, 2.81, 2.96, 3.03], "Si3–H254": [3.68, 3.14, 2.52, 1.85, 1.61, 1.65, 1.69], "N145–Si157": [3.12, 2.95, 2.36, 2.03, 1.81, 1.76, 1.71], "N145–H254": [1.01, 1.01, 1.04, 1.66, 2.27, 2.67, 2.75], "Si157–N214": [1.77, 1.76, 1.79, 1.9, 2.05, 2.29, 2.82], "Si157–H254": [3.36, 2.84, 2.12, 1.7, 1.61, 1.56, 1.54]}}, "r²SCAN": {"distance_along_it_angstrom": [0.0, 0.74, 1.54, 2.33, 3.14, 3.82, 4.6], "uncorrected_energy_eV": [0.0, 0.16, 1.27, 3.0, 2.82, 2.2, 2.06], "lengths_angstrom": {"Si3–Si157": [2.31, 2.31, 2.34, 2.43, 2.78, 2.94, 3.03], "Si3–H254": [3.67, 3.05, 2.4, 1.73, 1.64, 1.64, 1.68], "N145–Si157": [3.14, 3.04, 2.74, 2.85, 2.45, 1.78, 1.71], "N145–H254": [1.01, 1.01, 1.14, 2.08, 2.54, 2.63, 2.76], "Si157–N214": [1.77, 1.76, 1.76, 1.78, 1.83, 2.28, 2.85], "Si157–H254": [3.37, 2.74, 2.1, 1.78, 1.58, 1.56, 1.53]}}}, "hydrogen's_vibrations_in_r²SCAN": {"moving_atoms_with_all_others_held": ["H254"], "harmonic_modes_per_cm": {"start": [441, 1065, 3426], "top": [258, 935, 1043], "end": [529, 1016, 1983]}, "note": "The top's unstable mode needs atoms that are held here, so it isn't among these, and the top's zero-point term keeps a mode too many.", "zero_point_energy_to_add_eV": {"barrier": {"H": -0.167, "D": -0.118}, "reverse_barrier": {"H": -0.08, "D": -0.057}, "reaction_energy": {"H": -0.087, "D": -0.062}}}, "rates": {"about": "Estimates as (kT/h) exp(−barrier/kT), with any zero-point term above, and with no entropy or tunnelling. They are for atoms that already lie as at that end, so the supply of a reactant isn't in them. A barrier under 0.15 eV has none, nor has a path with no top between its ends, or an end that is held or that lies over a dip. The isotope ratio is from the harmonic partition functions of the modes above. An error of 0.1 eV is a factor of 18 at 125 °C, and of 6 at 400 °C.", "forward at 125 °C": {"log10_per_second": {"HSE06": -25.0, "HISS": -29.5, "r²SCAN": -22.8, "RPBE": -20.2}, "spread_in_decades": 9.3, "rate_over_that_with_D_for_every_moving_H": 3.7}, "forward at 400 °C": {"log10_per_second": {"HSE06": -9.3, "HISS": -12.0, "r²SCAN": -8.0, "RPBE": -6.4}, "spread_in_decades": 5.6, "rate_over_that_with_D_for_every_moving_H": 1.9}, "reverse at 125 °C": {"log10_per_second": {"HSE06": 1.0, "HISS": -1.8, "r²SCAN": 2.0, "RPBE": 3.9}, "spread_in_decades": 5.7, "rate_over_that_with_D_for_every_moving_H": 1.7}, "reverse at 400 °C": {"log10_per_second": {"HSE06": 6.1, "HISS": 4.5, "r²SCAN": 6.7, "RPBE": 7.8}, "spread_in_decades": 3.3, "rate_over_that_with_D_for_every_moving_H": 1.3}}, "electrons_in_HSE06": {"gap of Si, eV": 1.13, "start": {"iao_charges": {"H254": 0.32, "N145": -1.06, "Si3": -0.06, "Si157": 1.08}}, "top": {"iao_charges": {"H254": 0.16, "N145": -1.09, "Si3": -0.03, "Si157": 1.19}, "localised orbitals over the valence edge of Si": [{"eV": 1.77, "spin": "both", "filling": 0.0, "largest_shares": {"H254": 0.07, "Si3": 0.06, "Si14": 0.05, "Si157": 0.04}}]}, "end": {"iao_charges": {"H254": -0.14, "N145": -1.13, "Si3": 0.21, "Si157": 1.36}}}, "ends_in_HSE06": {"start": [{"atom": "H254", "bonds_angstrom": {"N145": 1.009}}, {"atom": "N145", "bonds_angstrom": {"H254": 1.009, "Si162": 1.681, "Si188": 1.696}, "bond_angles_degrees": [115.0, 119.7, 125.3]}, {"atom": "Si3", "bonds_angstrom": {"Si157": 2.315, "Si14": 2.34, "Si12": 2.357, "Si2": 2.404}, "bond_angles_degrees": [83.5, 106.4, 107.3, 112.2, 121.2, 122.8]}, {"atom": "Si157", "bonds_angstrom": {"N223": 1.69, "N214": 1.77, "N199": 1.97, "Si3": 2.315}, "bond_angles_degrees": [86.8, 102.2, 108.4, 116.2, 118.0, 120.8]}], "end": [{"atom": "H254", "bonds_angstrom": {"Si157": 1.535, "Si3": 1.69}, "bond_angles_degrees": [139.7]}, {"atom": "N145", "bonds_angstrom": {"Si162": 1.704, "Si157": 1.711, "Si188": 1.741}, "bond_angles_degrees": [95.4, 106.8, 123.5]}, {"atom": "Si3", "bonds_angstrom": {"H254": 1.69, "Si14": 2.302, "Si12": 2.331, "Si2": 2.373}, "bond_angles_degrees": [91.2, 99.8, 113.5, 114.1, 114.7, 119.0]}, {"atom": "Si157", "bonds_angstrom": {"H254": 1.535, "N223": 1.684, "N145": 1.711, "N199": 1.806}, "bond_angles_degrees": [93.4, 97.0, 104.9, 115.6, 120.7, 122.6]}]}, "near_atoms_in_HSE06_angstrom": {"start": {"H254": [-1.2, 0.84, -1.04], "N145": [-0.48, 1.38, -1.5], "Si157": [1.87, 0.17, 0.16], "Si3": [0.53, -0.95, 1.68], "H120": [-2.25, -0.87, 0.05], "N199": [1.74, -0.36, -1.74], "Si2": [-1.87, -1.05, 1.47], "Si162": [0.32, 0.58, -2.74], "N223": [1.86, 1.85, 0.24], "Si188": [-0.2, 2.98, -1.02], "N241": [-0.05, -2.68, -1.46], "Si189": [1.53, -2.12, -1.58], "N220": [-0.53, 2.99, 0.7], "Si12": [1.03, 0.9, 3.06], "Si5": [0.95, 2.63, 1.53], "N147": [-0.94, -0.36, -3.33], "N214": [3.6, -0.19, 0.04], "H136": [3.14, -1.88, 0.05], "N135": [2.55, -2.61, -0.33], "Si194": [3.58, 0.03, -1.67], "Si14": [1.2, -2.97, 2.64], "Si185": [2.76, 2.74, -0.99], "N203": [1.34, 3.36, -1.83], "N205": [-3.21, 2.69, -0.02], "N253": [0.82, 1.63, -4.02], "N196": [-1.31, 4.08, -1.71]}, "top, those over 0.1 Å from the start": {"H254": [0.0, 0.0, 0.0], "N145": [0.04, 1.17, -1.17], "Si157": [1.64, 0.44, -0.15], "Si3": [0.4, -0.85, 1.6], "H120": [-2.38, -0.85, 0.04], "N199": [1.79, -0.44, -1.87], "Si2": [-2.0, -1.04, 1.47], "N223": [2.01, 2.04, 0.35], "Si188": [-0.09, 2.9, -0.99], "Si5": [0.99, 2.75, 1.57], "N214": [3.44, -0.14, 0.02], "H136": [3.05, -1.82, 0.08], "Si14": [1.17, -2.9, 2.55], "Si185": [2.84, 2.83, -1.0], "N196": [-1.27, 3.88, -1.77]}, "end, those over 0.1 Å from the start": {"H254": [0.67, -0.66, 0.4], "N145": [-0.18, 1.26, -1.38], "Si157": [1.07, 0.55, -0.46], "Si3": [0.34, -1.04, 2.01], "H120": [-2.15, -0.93, 0.11], "N199": [1.72, -0.38, -1.86], "Si2": [-1.99, -1.12, 1.57], "Si162": [0.31, 0.58, -2.87], "N214": [3.72, -0.28, 0.06], "H136": [3.04, -1.71, 0.06], "Si194": [3.61, 0.02, -1.56], "N196": [-1.3, 3.97, -1.78]}}, "other_routes_in_r²SCAN": ["Its top lies 0.02 eV over the given one's."], "run_times": ["r²SCAN relaxation in our DFT code (253 atoms): 48 s on 16 vCPUs (AMD EPYC).", "r²SCAN single point with a search for lower states in our DFT code, 4 runs (253 atoms): 81 to 329 s each on 16 vCPUs (AMD EPYC, Intel Xeon).", "sketches of the reaction's routes from a model of springs: 4 s on 2 vCPUs (Intel Xeon).", "searches for saddles and their ends with a learned potential, and not DFT (253 atoms): 31 s on one shared H100.", "r²SCAN single point in our DFT code, 2 runs (253 atoms): 47 to 56 s each on 16 vCPUs (Intel Xeon).", "r²SCAN relaxation of a reaction's end in our DFT code, 4 runs (253 atoms): 59 to 91 s each on 16 vCPUs (AMD EPYC).", "r²SCAN elastic band in our DFT code, 2 runs (253 atoms): 498 to 508 s each on 16 vCPUs (AMD EPYC).", "HSE06 relaxation in our DFT code (253 atoms): 280 s on 16 vCPUs (AMD EPYC).", "HSE06 single point with a search for lower states in our DFT code, 4 runs (253 atoms): 389 to 1,005 s each on 32 vCPUs (AMD EPYC, AMD EPYC 9755, Intel Xeon).", "HSE06 relaxation of a reaction's end in our DFT code, 2 runs (253 atoms): 600 to 681 s each on 16 vCPUs (AMD EPYC 9755).", "HSE06 elastic band in our DFT code (253 atoms): 4,588 s on 32 vCPUs (Intel Xeon).", "HISS single point with a search for lower states in our DFT code, 4 runs (253 atoms): 376 to 1,487 s each on 32 vCPUs (AMD EPYC, AMD EPYC 9755, Intel Xeon).", "RPBE single point with a search for lower states in our DFT code, 4 runs (253 atoms): 61 to 215 s each on 16 vCPUs (AMD EPYC, Intel Xeon).", "r²SCAN displacements of hydrogen in our DFT code, 3 runs (253 atoms): 155 to 211 s each on 16 vCPUs (Intel Xeon, Intel Xeon 6975P-C)."]}